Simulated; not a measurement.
{"formula": "KAu2F7", "space_group": "C2/c", "property": "electric field gradients and quadrupole couplings", "method": {"name": "r²SCAN", "program": "dft", "known_error": "These runs use's own PAW data, which differ from the ground state's."}, "notes": ["The gradients are for atoms at rest. Vzz is the tensor's principal value of largest size. A coupling is the size of eQVzz/h, for the isotope's tabulated quadrupole moment Q (Stone, IAEA, INDC(NDS)-0833, 2021). A site's number counts its element's sites in the structure's order.", "Spin–orbit coupling is left out, which can move the gradients at and beside Au. In our tests it moved some heavy elements' by next to nothing, and Bi's in Bi₂Se₃ by over half.", "The remaining notes are on the crystal's structure and ground state.", "In our tests on compounds of Rh, Ir, Pd, Pt or Au with oxygen or a halogen, the gap in r²SCAN was typically 30 to 50% narrower than HSE06's, which may itself be too wide.", "With spin–orbit coupling a gap in r²SCAN is usually too narrow, so it needn't be nearer the real one than the gap without."], "caution": "The crystal's structure or ground state is in some doubt; see the notes after the results.", "structure": {"cell": {"a": 10.484, "b": 9.325, "c": 7.337, "beta": 109.67}, "sites": [["K", "4e", 0, 0.1726, 0.25], ["Au", "8f", 0.1799, 0.4174, 0.8603], ["F", "4e", 0, 0.6795, 0.25], ["F", "8f", 0.1427, 0.0039, 0.0317], ["F", "8f", 0.0995, 0.4186, 0.4388], ["F", "8f", 0.2627, 0.2513, 0.7905]], "relaxed_in": "r²SCAN", "starting_structure": "a guess, made by putting other elements into another crystal's structure, and relaxing or resizing it with learned potentials"}, "values": {"sites": {"K": {"Vzz_1e21_V_per_m2": 1.22, "asymmetry": 0.3, "isotope": "39K", "quadrupole_coupling_size_MHz": 1.78, "highest_NQR_line_MHz": 0.901}, "Au": {"Vzz_1e21_V_per_m2": -24.0, "asymmetry": 0.69, "Vzz_axis": "at 89° to its shortest bond (to F)", "isotope": "197Au", "quadrupole_coupling_size_MHz": 318, "highest_NQR_line_MHz": 171}, "F1": {"Vzz_1e21_V_per_m2": 19.1, "asymmetry": 0.75}, "F2": {"Vzz_1e21_V_per_m2": 26.3, "asymmetry": 0.05}, "F3": {"Vzz_1e21_V_per_m2": 23.6, "asymmetry": 0.06}, "F4": {"Vzz_1e21_V_per_m2": 23.5, "asymmetry": 0.05}}}, "ground_state": {"method": "r²SCAN", "program": "dft", "energy_above_hull_meV_per_atom": 15, "magnetic_order": "none"}, "notes_on_the_results": {"notes": ["By Löwdin's projections in the DFT code, Au's d orbitals hold 8.82 electrons, and dxy + dx²−y² − (dxz + dyz)/2 − dz² is −0.90, with z along the axis of Vzz. These counts move charge from anions to cations, so they compare only between sites with like neighbours, and to about 0.03 electron. A positive imbalance makes Vzz more positive, but uneven p orbitals, which aren't counted, often outweigh it.", "The gradient at Au is less sure than the known error says. Those of linear gold(I) were 11 to 38% too small, and those of square-planar gold(III) up to 1.9 mm/s off, most of all where the measured one is near zero.", "The remaining notes are on the crystal's structure and ground state.", "The crystal's relaxation moved far from the starting structure."]}, "run_times": {"this_property": ["r²SCAN single point with electric field gradients (20 atoms, 120 k-points): 53 s on 4 vCPUs (Intel Xeon).", "r²SCAN single point (20 atoms, 120 k-points): 17 s on 16 vCPUs (AMD EPYC).", "Together these used 8.1 vCPU-minutes."]}}